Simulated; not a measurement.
{"film": "amorphous In–Ga oxide (In:Ga = 1:1)", "defect": "an oxygen vacancy", "series": "Oxygen vacancies in amorphous In–Ga oxide (In:Ga = 1:1), from site to site", "method": "Plane-wave PAW DFT in our DFT code, at the one k-point (¼, ¼, ¼) and at the film's own fixed lattice. r²SCAN found the structures, with the middle of a smooth cutoff at 330 eV in the searches and then at 540 eV. HSE06, DD-PBE0 and HISS are single points at those structures, at 510 eV. DD-PBE0 has 1/ε∞ = 0.275 of exact exchange, by the film's calculated ε∞, and HISS is a double range-separated hybrid. An even number of electrons was relaxed without spin, and then tested for a lower magnetic state in r²SCAN, but in the hybrids only at saddles with a narrow gap. \"HSE06, relaxed\" is no single point, but has each structure converged again in HSE06. At each charge DFT relaxed starting structures about the site, and for a full shell that stayed there a learned potential proposed more. The lowest form at the site was taken, which needn't be the lowest in the cell. Where hops were searched, it then settled, step by step, into any lower minimum that it reaches with its electrons kept, either over less than 0.2 eV or, if that minimum is no hop away, by a way no higher than its lowest hop. Values are for the settled form unless they say otherwise. A vacancy lies at that O site of the perfect film which is left over when all O are matched to those by the least movement, so it can move while trapped electrons stay on some of the same metals. An ionised one often settles at another site, and its main level then includes that move. Annealing, which wasn't done, would let an ionised one find lower sites and the glass close up further about it, and so raise its levels. A formation energy has the Fermi level at the conduction edge, counts O from ½O₂ and H from ½H₂ at rest, and has Kumagai and Oba's correction for a charge's images. A level (q/q′) is the Fermi level at which those charges tie. Levels are counted from the same method's conduction edge in the perfect cell, with its atoms at rest, so a negative one is in the gap and a positive one in the band. That edge is at Γ, from a 2×2×2 mesh. Electrons that spread over more than a quarter of the atoms are the band's, and give no value. Atoms' shares and charges, lengths and harmonic wavenumbers are r²SCAN's. A free energy adds the ideal gas and three modes for each atom that comes or goes, and no other change in the film's vibrations or edges. To see whether the glass itself had relaxed, each full shell's form was undone, with any missing O put back in the best of up to 25 holes. A form one hop away wasn't, and may include such a gain. It's the end of one of the lowest few hops, and others may end lower. In, Ga and Zn count as bonded to O within 2.65, 2.35 and 2.5 Å, and to H within 2.45, 2.2 and 2.25. A bond to O is broken or made if it passes that by 0.15 Å on both sides. Coordinates are in Å from the O, the vacant site, the H or the middle of two H.", "film's_making": "The film is modelled by 8 cubic, periodic and stoichiometric cells of 180 atoms, with no surface and no hydrogen of their own. A learned potential cooled each from a melt, at 10 K/ps from 1,900 to 700 K, at no pressure. r²SCAN relaxed the cells to zero pressure, though a cube keeps a shear stress of about 1 GPa, and aged them: it put a vacancy (neutral, and +2) or a proton at each O, or a hydride beside each metal atom, relaxed, undid that and relaxed again, and kept any form that was over 0.04 eV lower with no O–O or metal–metal bond. A wider search can still find lower ones. A sputtered or ALD film isn't made so, and its structure may differ.", "known_errors": "At 34 sites r²SCAN's search was repeated with twice the effort and another seed. Of their 60 forms, 49 kept their energy within 0.05 eV. Seven came out lower, by up to 0.4 eV (about 30% of r²SCAN's gap), and four higher, by up to 0.75. Forms in five compositions were relaxed again in cells eight times as large, in r²SCAN at the lower cutoff and with no new search. Some bare vacancies then gave their electrons to the band, and fell by 0.4 to 1.5 eV (30% of r²SCAN's gap or more), so the small cell can hold forms that a film wouldn't. They were all three neutral ones whose filled level lay within 0.3 eV of the conduction edge, three of 13 from there to 0.7, and seven of nine at +1 within 0.6, but none of 13 deeper forms. With electrons kept at the defect, 39 levels moved by 0.05 eV (root mean square; 4% of that gap), and 81 formation energies by 0.06, but 20 others, in which more than five atoms move over 0.5 Å, by 0.18 (15%). At the same structures, 16 r²SCAN levels differed in VASP by 0.04 eV, and 40 formation energies by 0.07 (root mean squares; 3 and 5% of the gap). From each method's conduction edge, 29 levels lay on average 0.57 eV higher in r²SCAN than in the RPA with G₀W₀'s edge, and 0.40 higher in HSE06 (19 and 14% of G₀W₀'s gap). DD-PBE0's and HISS's differed from the RPA's by 2 and 5% of it (root mean squares), though their gaps are 17% wider. Where the ionised vacancy barely stays at its site, how far it settles depends on the search. ", "lab_check": "We found no measured thermodynamic level or formation energy of this defect in an amorphous film, so those and their trends with composition are unchecked. In crystalline ZnO, each method makes the vacancy deep, with no stable +1 charge, as is observed. Its filled level's depth there was 32% (1.0 eV) less than its absorption peak's energy in HSE06, which misses our bar of 0.8 eV, and 9 to 11% less in DD-PBE0 and HISS. With no bar set, 53 neutral vacancies' filled levels in amorphous InGaZnO₄ were compared with the mean optical depths of states in two sorts of transistor, which were put down to vacancies only by comparison with DFT. On average HSE06's were 17 and 31% too shallow, DD-PBE0's 36 and 13% too deep, and HISS's within 15%. HSE06's gap of amorphous InGaZnO₄ is 21% under measured ones, and DD-PBE0's and HISS's are 8 to 9% over.", "cell": {"atoms": "In36 Ga36 O108", "side_Å": 13.26, "film's_density_g/cm³": 6.02}, "site": "cell 7, site 116 (Ga3), an O that was chosen at random, apart from its cell's others", "that_O_in_the_perfect_film": {"its_metals_(and_how_many_O_each_has)": "Ga at 1.85 Å (4 O), Ga at 1.88 Å (4 O), Ga at 2.04 Å (5 O)", "Bader_charge_e": -1.33, "electron's_potential_energy_over_the_mean_at_O_eV": -0.17, "atoms_within_3.5_Å_xyz": "O 0.00 0.00 0.00; Ga -1.03 1.27 -0.85; Ga 0.18 -0.21 1.86; Ga 1.67 -0.49 -1.06; O 2.37 -0.27 0.81; O 0.92 -2.12 -1.62; O -2.21 1.77 0.57; O 1.01 0.36 -2.70; O -2.01 0.36 -2.10; O -1.59 -0.52 2.45; O -0.14 2.81 -1.28; O 0.45 1.41 2.78; O 0.90 -1.76 2.59; Ga -2.94 0.41 1.54; O 2.01 2.58 0.79; In -2.36 -1.72 -1.81; O -3.25 -1.08 0.42"}, "cell's_gap_eV": {"r²SCAN": 1.74, "HSE06": 2.77, "DD-PBE0": 3.71, "HISS": 3.72, "HSE06, relaxed": 2.83}, "calculated_static_permittivity_in_the_correction": 12.9, "charges": [{"charge": "+2", "starting_structures": "29, of which 2 went to another place or bonding", "film's_change": {"furthest_move": "O by 1.07 Å", "move_over_0.5_Å": "3 O and 2 Ga", "bonds_broken": "1 In–O and 2 Ga–O", "bonds_made": "1 In–O and 4 Ga–O"}, "atoms_within_3.5_Å_xyz": "O 0.50 0.14 -1.79; Ga -0.89 1.26 -1.23; O 1.68 -0.56 0.94; Ga 1.86 -0.75 -0.88; Ga 0.32 -0.35 2.29; O -1.87 1.61 0.45; O -1.50 -0.63 2.37; O 1.16 -2.37 -1.55; O -2.18 0.37 -2.16; Ga -2.80 0.36 1.45; O -0.11 2.92 -1.45; O 0.48 1.36 2.97; O 1.99 2.57 0.81; O -3.21 -1.13 0.35", "formation_energy_eV": {"r²SCAN": 3.49, "HSE06": 3.79, "DD-PBE0": 4.66, "HISS": 5.03, "HSE06, relaxed": 3.84}, "of_which_the_images'_correction_in_r²SCAN_eV": 0.35, "a_lower_form_one_hop_away": {"hop": "the vacancy moves", "barrier_in_r²SCAN_eV": 0.31, "formation_energy_eV": {"r²SCAN": 2.06, "HSE06": 2.3, "DD-PBE0": 3.13, "HISS": 3.28, "HSE06, relaxed": 2.35}}}, {"charge": "+1", "starting_structures": "6, of which 3 gave electrons to the conduction band", "trapped_electrons": {"of_the_highest_filled_level": "Ga with 3 O has 29% (and gains 0.45 e), Ga with 4 O has 6% (and gains 0.12 e)", "closest_of_those_metals": "Ga–Ga at 3.66 Å, against 3.32 in the perfect film"}, "film's_change": {"furthest_move": "O by 0.69 Å", "move_over_0.5_Å": "2 O", "bonds_broken": "1 In–O", "bonds_made": "1 Ga–O"}, "trapped_electrons'_Kohn–Sham_level_eV": {"r²SCAN": -0.41, "HSE06": -0.81, "DD-PBE0": -1.61, "HISS": -1.26, "HSE06, relaxed": -0.98}, "formation_energy_eV": {"r²SCAN": 4.47, "HSE06": 4.64, "DD-PBE0": 5.13, "HISS": 5.63, "HSE06, relaxed": 4.65}, "of_which_the_images'_correction_in_r²SCAN_eV": 0.12}, {"charge": "0", "starting_structures": "28, of which 3 gave electrons to the conduction band", "trapped_electrons": {"of_the_highest_filled_level": "Ga with 3 O has 22% (and gains 0.67 e), Ga with 3 O has 19% (and gains 0.56 e)", "closest_of_those_metals": "Ga–Ga at 2.66 Å, against 3.32 in the perfect film"}, "film's_change": {"furthest_move": "O by 0.44 Å", "bonds_made": "2 Ga–O"}, "atoms_within_3.5_Å_xyz": "Ga -0.89 1.12 -0.53; Ga 0.03 -0.11 1.64; O 2.29 -0.18 0.62; Ga 1.98 -0.41 -1.27; O 0.72 -1.84 -1.48; O -1.85 0.34 -1.96; O -0.11 2.70 -1.21; O -2.33 1.80 0.60; O 0.82 -1.67 2.39; O -1.64 -0.49 2.52; O 0.39 1.45 2.71; O 1.32 0.33 -2.87; In -2.26 -1.72 -1.80; Ga -3.00 0.44 1.60; O 2.04 2.68 0.82; O -3.27 -1.08 0.51", "trapped_electrons'_Kohn–Sham_level_eV": {"r²SCAN": -1.06, "HSE06": -1.7, "DD-PBE0": -2.57, "HISS": -2.32, "HSE06, relaxed": -1.76}, "formation_energy_eV": {"r²SCAN": 4.16, "HSE06": 4.03, "DD-PBE0": 4.09, "HISS": 4.54, "HSE06, relaxed": 4.01}}], "level_(+2/0)_from_the_conduction_edge_eV": {"r²SCAN": 0.34, "HSE06": 0.12, "DD-PBE0": -0.28, "HISS": -0.24, "HSE06, relaxed": 0.08}, "that_level_with_the_lower_forms_one_hop_away_eV": {"r²SCAN": 1.05, "HSE06": 0.86, "DD-PBE0": 0.48, "HISS": 0.63, "HSE06, relaxed": 0.83}, "stable_charge_at_the_conduction_edge,_before_any_hop": {"r²SCAN": "+2", "HSE06": "+2", "DD-PBE0": "0", "HISS": "0", "HSE06, relaxed": "+2"}, "those_methods_agree_on_it": false, "levels_with_every_charge_at_the_chosen_site_eV": {"(+2/+1)": {"r²SCAN": 0.98, "HSE06": 0.85, "DD-PBE0": 0.47, "HISS": 0.6, "HSE06, relaxed": 0.8}, "(+1/0)": {"r²SCAN": -0.31, "HSE06": -0.61, "DD-PBE0": -1.04, "HISS": -1.08, "HSE06, relaxed": -0.63}}, "correlation_energy_U_there,_the_second_electron's_level_less_the_first's_eV": {"r²SCAN": -1.28, "HSE06": -1.46, "DD-PBE0": -1.51, "HISS": -1.68, "HSE06, relaxed": -1.43}, "notes": ["At charge +1, in r²SCAN, the highest filled level lies over the conduction edge or within 0.6 eV of it, so in a larger cell the band may take its electrons.", "In DD-PBE0 and HISS, the other charge is the stable one after that hop."], "note_on_the_runs": "A run of rough relaxations has up to four, with the time of all and the steps of the longest.", "run_times": ["rough r²SCAN relaxations of a search, in our DFT code, 35 runs (179 to 180 atoms): 55 to 765 s each on 8 vCPUs (AMD EPYC, Intel Xeon).", "relaxations with a learned potential, and not DFT, 2 runs (179 atoms): 8 s each on one shared H100.", "r²SCAN relaxation and single point, in our DFT code, 4 runs (179 to 180 atoms): 246 to 735 s each on 8 vCPUs (AMD EPYC, Intel Xeon).", "single points in HSE06, DD-PBE0, HISS, with the search for lower states, in our DFT code, 3 runs (179 to 180 atoms): 50 to 53 s each on one H200.", "HSE06 relaxation and single point, in our DFT code, 3 runs (179 to 180 atoms): 26 to 29 s each on one H200.", "rough r²SCAN relaxations of a search, in our DFT code, 3 runs (179 atoms): 321 to 615 s each on 4 vCPUs (AMD EPYC, Intel Xeon).", "single points in HSE06, DD-PBE0, HISS, with the search for lower states, in our DFT code (179 atoms): 79 s on one H100.", "HSE06 relaxation and single point, in our DFT code (179 atoms): 42 s on one H100.", "the molecule O₂ in each method, in our DFT code (2 atoms): 256 s on 8 vCPUs (AMD EPYC).", "r²SCAN force constants by finite differences, in our DFT code (180 atoms): 282 s on 8 vCPUs (AMD EPYC).", "r²SCAN relaxation and single point, in our DFT code (180 atoms): 15 s on one H200.", "single points in r²SCAN, HSE06, DD-PBE0, HISS, with the search for lower states, in our DFT code (180 atoms): 165 s on one H100.", "single points in HSE06, with the search for lower states, in our DFT code (180 atoms): 39 s on one H200."]}